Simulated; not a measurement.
{"formula": "Rb3TlO2", "space_group": "Pmmn", "property": "electric field gradients and quadrupole couplings", "method": {"name": "r²SCAN+rVV10", "program": "dft", "known_error": "In our tests on 74 crystals, 83 quadrupole couplings of various elements lay typically 10% from the measured ones, and within 25% four times in five, though small ones can be far off."}, "notes": ["The gradients are for atoms at rest. Vzz is the tensor's principal value of largest size. A coupling is the size of eQVzz/h, for the isotope's tabulated quadrupole moment Q (Stone, IAEA, INDC(NDS)-0833, 2021). A site's number counts its element's sites in the structure's order.", "Spin–orbit coupling is left out, which can move the gradients at and beside Tl. In our tests it moved some heavy elements' by next to nothing, and Bi's in Bi₂Se₃ by over half.", "We haven't compared a gradient at Tl with measurement, so the known error doesn't cover it.", "The remaining notes are on the crystal's structure and ground state.", "The gap in r²SCAN+rVV10 is typically 20 to 30% too narrow, by our tests."], "structure": {"origin_choice": 2, "cell": {"a": 4.143, "b": 12.452, "c": 6.271}, "sites": [["Rb", "2a", 0.25, 0.25, 0.0671], ["Rb", "4e", 0.25, 0.5101, 0.7573], ["Tl", "2b", 0.25, 0.75, 0.3799], ["O", "4e", 0.25, 0.6207, 0.1406]], "relaxed_in": "r²SCAN+rVV10", "starting_structure": "a calculated one from the Alexandria database"}, "values": {"sites": {"Rb1": {"Vzz_1e21_V_per_m2": -7.59, "asymmetry": 0.12, "Vzz_axis": "along a", "isotope": "87Rb", "quadrupole_coupling_size_MHz": 24.5, "highest_NQR_line_MHz": 12.3}, "Rb2": {"Vzz_1e21_V_per_m2": 4.14, "asymmetry": 0.35, "Vzz_axis": "along c", "isotope": "87Rb", "quadrupole_coupling_size_MHz": 13.4, "highest_NQR_line_MHz": 6.82}, "Tl": {"Vzz_1e21_V_per_m2": 69.9, "asymmetry": 0.35}, "O": {"Vzz_1e21_V_per_m2": 4.93, "asymmetry": 0.65, "isotope": "17O", "quadrupole_coupling_size_MHz": 3.05, "highest_NQR_line_MHz": 0.855}}}, "ground_state": {"method": "r²SCAN+rVV10", "program": "dft", "energy_above_hull_meV_per_atom": 0, "magnetic_order": "none"}, "notes_on_the_results": {"notes": ["The remaining notes are on the crystal's structure and ground state.", "The crystal's relaxation began in space group P-1 with 12 atoms in the primitive cell, and ended within 0.03 Å of the higher symmetry of space group Pmmn."]}, "run_times": {"this_property": ["r²SCAN+rVV10 single point with electric field gradients (12 atoms, 120 k-points): 15 s on 16 vCPUs (Intel Xeon)."]}}